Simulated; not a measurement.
{"fragment": "CH2C(O)CHC(CH2)O", "formula": "C5H5O2", "face": "Rh(211)", "about": "Part of a network of reactions for the thermal atomic layer deposition of Rh on itself. The slab was cut from the crystal at rev-vdW-DF2's lattice (a = 3.811 Å), and is 8.4 Å thick, with its lowest 50% of atoms held. It has (111) terraces three atoms wide, between (100) steps. In rev-vdW-DF2's tests of this slab with Cl, CO and an adatom, a finer k-mesh than the energies' moved an energy of adsorption by up to 0.02 eV (1.3%), a wider cell (where the site was the same) by 0.006 eV (0.4%), and more held layers by 0.03 eV (1.7%), where the percentages are of those energies' mean size. The clean slab has no moment in rev-vdW-DF2, but r²SCAN+rVV10 has a magnetic state that is 2 meV an atom lower, which isn't used.", "method": "Plane-wave PAW DFT. rev-vdW-DF2 made the structures and vibrations, from starts that learned potentials proposed, and r²SCAN+rVV10, optB88-vdW and RPBE are single points on those structures. optB88-vdW is close kin to rev-vdW-DF2, so their agreement shows little, and RPBE has no dispersion, so it binds large fragments too weakly. A star marks what is adsorbed. Each fragment is alone in its cell on a clean face, where a film that grows is crowded and rough. Energies are electronic, with no zero-point energy unless they say so. The slab is Rh72, with its lowest 36 atoms held, in a cell of 1.07 nm² by 25 Å, with a dipole correction. Its k-mesh is 2×2 shifted for structures and 3×3 for energies, which are extrapolated from a Gaussian smearing of 0.2 eV. Each energy had a search for lower electronic states. rev-vdW-DF2's also tested for a magnet, and the other methods have spin only where it found one. Free molecules and solids were relaxed in rev-vdW-DF2 too, in cells and meshes of their own, and each method has one cutoff for them and the slab. Atoms count as bonded within 1.22 times the sum of their covalent radii plus 0.1 Å, and hollows of different stacking aren't told apart. Wavenumbers are with the slab held still, so by the reduced mass the stretch of a bond to one of its atoms is too low, by up to about half where that atom is much the lighter.", "search": "The learned potential PET-MAD relaxed 112 starts, which were made by docking it at random sites. It then tried 96 changes to the lowest. Another learned potential relaxed 144 more starts. DFT relaxed 5 of the proposed structures.", "known_errors": ["Against 9 binding energies of H, O and small molecules on Ru, Rh and Ir, derived from measurements, the mean absolute error was 0.33 eV (29% of the mean size) in rev-vdW-DF2, 0.49 (43%) in r²SCAN+rVV10, 0.33 (29%) in optB88-vdW and 0.29 (25%) in RPBE. In rev-vdW-DF2, all of them were too strong. RPBE's error is mostly that of NH₃ and two alkanes, which it binds too weakly or not at all. In rev-vdW-DF2, 7 differences between them of over 0.2 eV (0.61 on average) were 25% off, and 100% had the right sign. So rev-vdW-DF2 missed our pass mark (0.2 eV and 25%, with differences under 50% off and 85% right in sign). Trends between faces are barely tested. No measured case had a halogen, a precursor or a large ligand, or was on Mo or a compound.", "A random 75 early fragments were searched again, about three times as hard and from another seed. In rev-vdW-DF2 that found a state over 0.1 eV lower (3% of a mean formation energy) in 6 of them, by at most 0.8 eV. The larger ones among them had had about 50 to 65 starts on PET-MAD, where later ones have 112."], "first_starts_that_became_something_else_on_PET-MAD": {"cyclo[C(O)CH(C(CH2)(O))CH2]*": 3, "cyclo[C(O)CH2CH2C(O)CH]*": 3}, "formation_energy_eV": {"reaction": "5 CH4(g) + 2 H2O(g) → CH2C(O)CHC(CH2)O* + 9.5 H2(g)", "rev-vdW-DF2": 4.27, "r²SCAN+rVV10": 4.6, "optB88-vdW": 4.15, "RPBE": 6.92, "range": "2.77 eV, 56% of their mean size (0.45 eV without RPBE)", "signs": "agree"}, "in_rev-vdW-DF2": {"bonded": "C to 1 Rh (×3); O to 1 Rh (×2)", "bonds_to_the_slab_Å": {"C1–Rh(s)": [2.12], "O5–Rh(s)": [2.06], "C6–Rh(s)": [2.21], "C9–Rh(s)": [2.13], "O12–Rh(s)": [2.05]}, "own_bonds_Å": {"C1–C4": 1.46, "C4–O5": 1.29, "C4–C6": 1.47, "C6–C8": 1.47, "C8–C9": 1.45, "C8–O12": 1.32}, "bader_charge_e": -0.82, "bader_charges_e": {"C1": -0.14, "C4": 0.74, "O5": -1.07, "C6": -0.11, "C8": 0.64, "C9": -0.11, "O12": -1.03}, "work_function_eV": {"clean": 5.15, "with_it": 4.97}, "d_band_centre_of_the_bonded_atoms_when_clean_eV": -1.7, "largest_move_of_a_slab_atom_Å": 0.12, "wavenumbers_cm-1": "83 119 126 206 260 316 327 364 397 411 430 502 582 605 633 702 725 785 858 924 935 949 987 1016 1136 1231 1259 1325 1369 1385 1396 2920 2992 3020 3043 3104", "poses_and_their_eV_above_it_on_the_structures_mesh": [["C to 1 Rh (×3); O to 1 Rh (×2)", 0.0], ["C to 1 Rh (×3); O to 1 Rh (×2)", 0.05], ["C to 1 Rh (×3); O to 1 Rh (×2)", 0.13], ["C to 1 Rh (×3); O to 1 Rh (×2)", 0.18]], "structure_Å": "C1 0.00 0.00 1.65; H2 -0.57 -0.58 2.40; H3 1.09 -0.08 1.78; C4 -0.52 1.36 1.53; O5 -1.80 1.52 1.54; C6 0.39 2.51 1.45; H7 1.39 2.31 1.87; C8 -0.01 3.91 1.59; C9 -1.37 4.39 1.46; H10 -1.54 5.35 1.96; H11 -2.17 3.66 1.58; O12 0.94 4.78 1.87; Rh(s) -0.72 -1.17 0.03; Rh(s) -2.84 0.53 0.06; Rh(s) 0.96 3.00 -0.63; Rh(s) -1.13 4.78 -0.63; Rh(s) 1.35 5.60 0.04"}, "run_times": ["a search for a fragment's poses with the learned potential PET-MAD (84 atoms): 501 s on 16 vCPUs (AMD EPYC).", "relaxations with a learned potential, and not DFT (84 atoms): 27 s on one shared H100.", "rev-vdW-DF2 relaxation of a slab, 6 runs (72 to 84 atoms): 34 to 188 s each on 16 vCPUs (AMD EPYC, Intel Xeon).", "rev-vdW-DF2 single point on a slab, with a search for lower electronic states, 3 runs (72 to 84 atoms): 25 to 603 s each on 16 vCPUs (AMD EPYC, Intel Xeon).", "r²SCAN+rVV10 single point on a slab, with a search for lower electronic states, 2 runs (72 to 84 atoms): 122 to 641 s each on 16 vCPUs (AMD EPYC, Intel Xeon).", "optB88-vdW single point on a slab, with a search for lower electronic states, 2 runs (72 to 84 atoms): 38 to 39 s each on 16 vCPUs (AMD EPYC).", "RPBE single point on a slab, with a search for lower electronic states, 2 runs (72 to 84 atoms): 29 to 79 s each on 16 vCPUs (AMD EPYC, Intel Xeon).", "rev-vdW-DF2 force constants of an adsorbate by finite differences in the DFT code, 2 runs (84 atoms): 929 to 1,077 s each on 16 vCPUs (Intel Xeon)."]}